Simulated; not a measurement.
{"formula": "La2Ru3Ge5", "space_group": "Ibam", "property": "vacancy", "of": {"defect": "La vacancy", "charge": 0}, "method": {"name": "r²SCAN supercell, relaxed in a fixed cell", "program": "dft", "known_error": "In 25 pure metals the vacancy's energy was 0.3 eV from the measured one on average and up to 1.1 eV off; no alloy or metallic compound was checked, and of magnetic compounds only two oxides, whose O vacancies were 0.3 and 0.9 eV too high."}, "notes": ["It is in a supercell of 60 atoms that repeats every 10.0 Å.", "In the compound the chemical potential of La is at most its element's, and wherever it is lower, the vacancy costs less by as much."], "caution": "The crystal's structure or ground state is in some doubt; see the notes after the results.", "structure": {"cell": {"a": 10.03, "b": 12.557, "c": 5.929}, "sites": [["La", "8j", 0.2308, 0.3643, 0], ["Ru", "4a", 0, 0, 0.25], ["Ru", "8j", 0.0946, 0.6451, 0], ["Ge", "4b", 0.5, 0, 0.25], ["Ge", "8g", 0, 0.2117, 0.25], ["Ge", "8j", 0.1669, 0.0925, 0]], "relaxed_in": "r²SCAN", "starting_structure": "a calculated one from the Materials Project"}, "values": {"formation_energy_with_its_atom_put_in_its_element_eV": 4.61, "the_same_with_no_atom_moved_eV": 5.04, "element_as": "double hcp La (space group P6_3/mmc)", "change_of_net_moment_muB": 0.0}, "ground_state": {"method": "r²SCAN", "program": "dft", "energy_above_hull_meV_per_atom": 14, "magnetic_order": "none"}, "notes_on_the_results": {"notes": ["Relaxing moves the nearest atoms: 10 Ge by between 0.35 Å inwards and 0.01 Å outwards; 6 Ru by 0.04 Å outwards on average.", "A learned potential (PET-OMat) gave DFT its first guess, and found no other low minimum by pushing the atoms around this vacancy. From the undistorted crystal, DFT reached the same energy.", "The remaining notes are on the crystal's structure and ground state.", "Learned potentials relaxed some other structures of this formula and put them higher, and DFT didn't calculate them, so one may still be lower."]}, "run_times": {"this_property": ["The learned potential PET-OMat, relaxations of a supercell with a vacancy (59 atoms, 1 defect position): 29 s on 16 vCPUs (AMD EPYC).", "r²SCAN relaxation in a fixed cell, 3 runs (16 k-points): from 71 s (60 atoms, 5 steps) to 77 s (59 atoms, 7 steps) on 16 vCPUs (AMD EPYC), summing to 3.7 min.", "r²SCAN single point, 7 runs: from 25 s (20 atoms, 432 k-points) to 3.6 min (59 atoms, 144 k-points) on 16 vCPUs (AMD EPYC), summing to 11 min.", "r²SCAN single point (20 atoms, 48 k-points): 15 s on 4 vCPUs (AMD EPYC).", "Together these used 4.1 vCPU-hours.", "Its runs, timed or not, include those on the perfect crystal, but not any shared ones behind its element's energy."]}}